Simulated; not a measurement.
{"formula": "LiYPaS4", "space_group": "Imma", "property": "band gap", "method": {"name": "HSE06, without phonons or spin–orbit coupling", "program": "dft", "known_error": "We have no test on such magnets, and in our tests on four magnetic dioxides of actinides HSE06 missed the measured gap by 0.3 eV on average."}, "notes": ["HSE06 with spin–orbit coupling isn't set up here for magnets.", "Spin–orbit coupling, which is left out, splits a partly filled f shell, and may change this gap markedly.", "Coordinates of k are in the reciprocal axes of the conventional cell.", "The remaining notes are on the crystal's structure and ground state.", "Few compounds of Pa have been made, so a missing competing phase is likelier than usual.", "A partly filled 5f shell has several states in r²SCAN, and a calculation can end in one that is up to 0.1 eV per atom above the lowest, with another gap and another ranking of the magnetic orders.", "r²SCAN puts the filled 5f levels of protactinium too high and the empty ones too low, so the real gap may be much wider than r²SCAN's.", "The ground state's two gaps alone don't show whether spin–orbit coupling has inverted the bands.", "r²SCAN+rVV10 can choose the wrong magnetic order, or give one to a crystal that really has none."], "caution": "The crystal's structure or ground state is in some doubt; see the notes after the results.", "structure": {"cell": {"a": 7.841, "b": 8.104, "c": 11.187}, "sites": [["Li", "4e", 0, 0.25, 0.6348], ["Y", "4c", 0.25, 0.25, 0.25], ["Pa", "4a", 0, 0, 0], ["S", "8h", 0, 0.0151, 0.2427], ["S", "8i", 0.2376, 0.25, 0.0043]], "relaxed_in": "r²SCAN+rVV10", "starting_structure": "a calculated one from the Alexandria database"}, "values": {"band_gap_eV": 1.59, "gap_type": "direct", "valence_top_at": "Γ", "conduction_bottom_at": "Γ", "least_direct_gap_eV": 1.59, "band_gap_with_spin_orbit_eV": null}, "ground_state": {"method": "r²SCAN+rVV10", "program": "dft", "energy_above_hull_meV_per_atom": 68, "band_gap_eV": 0.32, "band_gap_with_spin_orbit_eV": 0.15, "magnetic_order": "ferromagnetic", "kind_of_order_is_decided_in_this_method": false}, "notes_on_the_results": {"notes": ["Both edges belong to the majority spin.", "The valence bands are as high at the zone-boundary point k = (0, 0, 1), to within 0.01 eV.", "The remaining notes are on the crystal's structure and ground state.", "The ground state's moments on protactinium are the spins alone, without the orbital moments that spin–orbit coupling brings. The real moments on protactinium, and their order, may be quite different, or they may vanish.", "The magnetic order is undecided, since the lowest states are too close to rank with confidence.", "The gap depends on the order: in r²SCAN+rVV10 and on the same k-points, another state, with opposed spins and no net moment, has a gap that is 0.19 eV wider."]}, "run_times": {"this_property": ["HSE06 single point with band energies, 2 runs (14 atoms, 3×3×3 k-mesh, bands at 5 k-points, spin-polarised): 2.0 to 7.3 min each on 16 vCPUs.", "PBEsol+U single point, 2 runs (14 atoms, 2×2×2 k-mesh, spin-polarised): 18 s to 3.2 min each on 4 vCPUs (Intel Xeon).", "PBEsol+U search for the lowest filling of the orbitals (14 atoms, 2×2×2 k-mesh, spin-polarised, light settings): 38 s on 4 vCPUs (Intel Xeon).", "Together these used 2.8 vCPU-hours."]}}